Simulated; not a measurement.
{"formula": "BaB2C2", "space_group": "I4/mcm", "property": "phonon spectrum", "method": {"name": "harmonic phonons by finite displacements in r²SCAN", "program": "The DFT code for the forces and phonopy 4.13 for the interpolation, with our own scripts for the force constants and sums", "known_error": "In our tests of r²SCAN on insulators without moments, the highest optical frequency at Γ, without any longitudinal shift, was typically 1.3% from the measured one (91 crystals) and the entropy at 298 K 1.2% (62), with nine in ten within about 6 and 4%, but one soft polar mode was 30% too low."}, "notes": ["The force constants are from frozen waves at 4 distinct wavevectors, on a superlattice that is at least 10 Å across.", "The sums over the modes are given whether or not the crystal survives to each temperature, and leave out anharmonicity and thermal expansion.", "An instability between the calculated wavevectors could be missed, as could a weak one to a uniform strain.", "The Debye temperature is that of a Debye spectrum with the same mean frequency, and can lie far from the usual one, which rests on the sound waves.", "The dispersion's lines are in the reciprocal axes of the conventional cell, and run from Γ up to the wave that doubles the primitive cell. A point with * is interpolated, which is least sure for the lowest branches, and can make a real mode imaginary. Without the LO–TO splitting, its longitudinal modes may be too low at ζ = 0, and any interpolated point is less sure.", "Wavevectors q are in the reciprocal axes of the conventional cell."], "caution": "Some of these results are doubtful; see the notes after them.", "values": {"has_imaginary_modes": false, "highest_frequency_cm-1": 1222, "optical_frequencies_at_gamma_cm-1": [83, 83, 101, 174, 174, 197, 254, 254, 301, 342, 622, 622, 654, 708, 755, 767, 767, 775, 812, 843, 898, 898, 911, 1042, 1042, 1114, 1222], "frequencies_at_zone_boundary_cm-1": {"q = (1/2, 1/2, 0)": [70, 82, 83, 90, 105, 129, 239, 243, 245, 299, 336, 338, 565, 568, 581, 582, 646, 650, 741, 746, 758, 760, 844, 845, 1003, 1006, 1047, 1067, 1216, 1220], "q = (1/2, 0, 1/2)": [85, 85, 97, 97, 108, 108, 236, 236, 312, 312, 353, 353, 480, 480, 620, 620, 624, 624, 735, 735, 800, 800, 889, 889, 962, 962, 1108, 1108, 1169, 1169], "q = (0, 0, 1)": [88, 88, 94, 115, 115, 157, 157, 159, 260, 260, 271, 288, 344, 617, 617, 654, 708, 763, 769, 769, 774, 824, 840, 900, 900, 914, 1030, 1030, 1114, 1222]}, "dispersion_cm-1": {"(ζ, 0, 0)": {"ζ = 0": [0, 0, 0, 83, 83, 101, 174, 174, 197, 254, 254, 301, 342, 622, 622, 654, 708, 755, 767, 767, 775, 812, 843, 898, 898, 911, 1042, 1042, 1114, 1222], "ζ = 1/2*": [73, 94, 94, 100, 103, 114, 218, 253, 309, 316, 351, 354, 479, 481, 618, 621, 624, 624, 732, 738, 798, 803, 888, 890, 961, 963, 1108, 1108, 1168, 1170], "ζ = 1": [88, 88, 94, 115, 115, 157, 157, 159, 260, 260, 271, 288, 344, 617, 617, 654, 708, 763, 769, 769, 774, 824, 840, 900, 900, 914, 1030, 1030, 1114, 1222]}, "(ζ, ζ, 0)": {"ζ = 0": [0, 0, 0, 83, 83, 101, 174, 174, 197, 254, 254, 301, 342, 622, 622, 654, 708, 755, 767, 767, 775, 812, 843, 898, 898, 911, 1042, 1042, 1114, 1222], "ζ = 1/4*": [57, 60, 85, 88, 100, 107, 202, 223, 251, 279, 317, 391, 435, 500, 625, 635, 678, 693, 724, 748, 769, 826, 829, 842, 987, 990, 1044, 1098, 1159, 1207], "ζ = 1/2": [70, 82, 83, 90, 105, 129, 239, 243, 245, 299, 336, 338, 565, 568, 581, 582, 646, 650, 741, 746, 758, 760, 844, 845, 1003, 1006, 1047, 1067, 1216, 1220]}, "(0, 0, ζ)": {"ζ = 0": [0, 0, 0, 83, 83, 101, 174, 174, 197, 254, 254, 301, 342, 622, 622, 654, 708, 755, 767, 767, 775, 812, 843, 898, 898, 911, 1042, 1042, 1114, 1222], "ζ = 1/2*": [58, 58, 98, 101, 101, 117, 167, 167, 235, 257, 257, 295, 343, 619, 619, 654, 708, 759, 768, 768, 775, 818, 841, 899, 899, 913, 1036, 1036, 1114, 1222], "ζ = 1": [88, 88, 94, 115, 115, 157, 157, 159, 260, 260, 271, 288, 344, 617, 617, 654, 708, 763, 769, 769, 774, 824, 840, 900, 900, 914, 1030, 1030, 1114, 1222]}}, "density_of_states": {"bin_width_cm-1": 100, "percent_of_modes": [13, 7, 12, 8, 3, 3, 12, 12, 9, 5, 8, 5, 3]}, "mean_frequency_cm-1": 568, "mean_frequency_by_element_cm-1": {"Ba": 100, "B": 718, "C": 652}, "debye_temperature_of_the_mean_frequency_K": 1089, "widest_gap_cm-1": 18, "branch_groups": [{"branches": 26, "range_cm-1": [0, 1012], "kinetic_energy_percent": {"B": 40, "C": 37, "Ba": 23}}, {"branches": 4, "range_cm-1": [1030, 1222], "kinetic_energy_percent": {"C": 60, "B": 40}}], "zero_point_energy_meV_per_atom": 105.6, "vibrational_free_energy_meV_per_atom": {"50 K": 105, "100 K": 104, "200 K": 96, "298 K": 83, "600 K": 16, "1000 K": -122}, "vibrational_entropy_J_per_K_mol_atoms": {"50 K": 1.5, "100 K": 4.5, "200 K": 10.1, "298 K": 15.0, "600 K": 27.3, "1000 K": 38.6}, "isochoric_heat_capacity_J_per_K_mol_atoms": {"50 K": 3.0, "100 K": 6.0, "200 K": 10.5, "298 K": 14.3, "600 K": 20.6, "1000 K": 23.2}, "isochoric_specific_heat_at_298_K_J_per_g_K": 0.39, "mean_on_site_force_constant_N_per_m": {"Ba": 94, "B": 372, "C": 380}, "rms_displacement_along_one_axis_at_298_K_Å": {"Ba": 0.082, "B": 0.069, "C": 0.076}, "rms_displacement_along_one_axis_at_0_K_Å": {"Ba": 0.036, "B": 0.053, "C": 0.056}, "rms_displacement_by_axis_at_298_K_Å": {"Ba": {"c": 0.08, "perpendicular to c": 0.082}, "B": {"c": 0.08, "perpendicular to c": 0.062}, "C": {"c": 0.1, "perpendicular to c": 0.06}}}, "structure": {"cell": {"a": 5.424, "c": 9.043}, "sites": [["Ba", "4a", 0, 0, 0.25], ["B", "8h", 0.1403, 0.6403, 0], ["C", "8h", 0.3425, 0.8425, 0]], "relaxed_in": "r²SCAN", "starting_structure": "a calculated one from the Open Quantum Materials Database"}, "ground_state": {"method": "r²SCAN", "program": "dft", "energy_above_hull_meV_per_atom": 29, "magnetic_order": "none"}, "notes_on_the_results": {"notes": ["With so small a gap the electrons are smeared by 0.15 eV, as a metal's are, which can put some of them across it.", "The band gap in r²SCAN is too small for Born charges, so the LO–TO splitting is left out near Γ, and the top of each band of modes may be too low. So may the highest frequency, and any gap between the bands may be too wide or not be real.", "The zone's boundary is listed only where a wave doubles the cell. The softest mode there has 100% of its kinetic energy on Ba, and moves the atoms mostly perpendicular to c. Ba moves furthest.", "The remaining notes are on the crystal's structure and ground state.", "In r²SCAN, a gap as narrow as this crystal's is often half the real one, or less."]}, "run_times": {"this_property": ["r²SCAN single point (10 atoms, 8×8×8 k-mesh): 14 s on 4 vCPUs (Intel Xeon).", "r²SCAN single point, 22 runs: from 14 s (10 atoms, 8×8×8 k-mesh) to 31 s (20 atoms, 256 k-points) on 16 vCPUs, summing to 8.1 min.", "phonopy, phonon spectrum and thermal properties from given force constants (10 atoms): 2 s on 4 vCPUs (AMD EPYC).", "phonopy, phonon density of states from given force constants (10 atoms): 2 s on 4 vCPUs (AMD EPYC).", "phonopy, phonon dispersion from given force constants (10 atoms): 1 s on 4 vCPUs (AMD EPYC).", "Together these used 2.2 vCPU-hours."]}}